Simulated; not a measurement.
{"series": "Loss of OiPr from Zr(OiPr)Z3 as a radical, in the gas", "what_changes": "the ligand Z, which stays", "about": "These values are gathered from the members' own records, and the series may have further members that aren't given here. A pair of members is compared in the methods that have both. The methods disagree on it if two put it in opposite orders, each by more than any stated margin, and it's otherwise too close to tell if one is within that margin. Signs are counted likewise. A percentage is null where the mean size is within the margin. Agreement between methods doesn't show that they're right.", "quantities": [{"quantity": "the reaction's enthalpy at 298 K, in kJ/mol", "methods_and_checks": ["Single points, in Gaussian bases, on PBE0-D3(BJ) structures, with shared vibrational and spin–orbit terms. CCSD(T) is in a triple-zeta basis, with MP2's correction to quadruple zeta. A member may never have been made. The check that follows covers only the members that are marked as within it. On 30 measured transition metals' bond enthalpies (nearly all to F, Cl or methyl, and none of them to Zr or Hf), ωB97M-V is off by a mean of 18 kJ/mol (4.8%), and passes the marks that were set beforehand."], "members": [{"member": "ZrCl3(OiPr) (Z = Cl)", "ωB97M-V": 491.3, "PBE0-D3(BJ)": 480.0, "r²SCAN-D4": 478.9, "ωB97M(2)": 501.1, "CCSD(T)": 504.2}, {"member": "Zr(NMe2)3(OiPr) (Z = NMe2, dimethylamido)", "ωB97M-V": 492.2, "PBE0-D3(BJ)": 469.4, "r²SCAN-D4": 464.5, "ωB97M(2)": 494.8, "CCSD(T)": 496.7}, {"member": "Zr(OMe)3(OiPr) (Z = OMe, methoxo)", "ωB97M-V": 475.0, "PBE0-D3(BJ)": 457.5, "r²SCAN-D4": 452.3, "ωB97M(2)": 477.7, "CCSD(T)": 482.9}, {"member": "Zr(OiPr)4 (Z = OiPr, isopropoxo)", "ωB97M-V": 479.3, "PBE0-D3(BJ)": 462.1, "r²SCAN-D4": 455.3, "ωB97M(2)": 481.0}], "agreement": {"margin": 4.0, "all methods": {"on_each_member's_sign": {"agree": 4, "disagree": 0}, "on_each_pair's_order": {"agree": 4, "disagree": 0, "too_close_to_tell": 2}}, "PBE0-D3(BJ) against ωB97M-V": {"on_each_member's_sign": {"agree": 4, "disagree": 0}, "on_each_pair's_order": {"agree": 5, "disagree": 0, "too_close_to_tell": 1}, "mean_difference": -17.2, "mean_absolute_difference_as_percent_of_the_mean_size": 3.6, "mean_absolute_difference_in_changes_between_members_as_percent_of_their_mean_size": 54.7}, "r²SCAN-D4 against ωB97M-V": {"on_each_member's_sign": {"agree": 4, "disagree": 0}, "on_each_pair's_order": {"agree": 4, "disagree": 0, "too_close_to_tell": 2}, "mean_difference": -21.7, "mean_absolute_difference_as_percent_of_the_mean_size": 4.5, "mean_absolute_difference_in_changes_between_members_as_percent_of_their_mean_size": 74.2}, "ωB97M(2) against ωB97M-V": {"on_each_member's_sign": {"agree": 4, "disagree": 0}, "on_each_pair's_order": {"agree": 4, "disagree": 0, "too_close_to_tell": 2}, "mean_difference": 4.2, "mean_absolute_difference_as_percent_of_the_mean_size": 0.9, "mean_absolute_difference_in_changes_between_members_as_percent_of_their_mean_size": 38.4}, "CCSD(T) against ωB97M-V": {"on_each_member's_sign": {"agree": 3, "disagree": 0}, "on_each_pair's_order": {"agree": 2, "disagree": 0, "too_close_to_tell": 1}, "mean_difference": 8.43, "mean_absolute_difference_as_percent_of_the_mean_size": 1.7, "mean_absolute_difference_in_changes_between_members_as_percent_of_their_mean_size": 48.8}}}, {"quantity": "the length of the bond that breaks, in Å", "methods_and_checks": ["Relaxed in PBE0-D3(BJ), in the DFT code. On 33 measured gas-phase bond lengths, PBE0-D3(BJ) is off by a mean of 0.009 Å (0.5%), and passes the marks that were set beforehand."], "members": [{"member": "ZrCl3(OiPr) (Z = Cl)", "PBE0-D3(BJ)": 1.859}, {"member": "Zr(NMe2)3(OiPr) (Z = NMe2, dimethylamido)", "PBE0-D3(BJ)": 1.945}, {"member": "Zr(OMe)3(OiPr) (Z = OMe, methoxo)", "PBE0-D3(BJ)": 1.925}, {"member": "Zr(OiPr)4 (Z = OiPr, isopropoxo)", "PBE0-D3(BJ)": 1.928}]}]}